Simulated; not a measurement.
{"title": "the dangling bond of (*Si)₃Si• taking F from SF₄, on Si(111), with one F on each top Si atom", "sort": "a dangling bond's halogenation", "process": "chemical etching, by neutral molecules or atoms in a vacuum, with no ions, light or solvent", "equation": "(*Si)₃Si• + SF₄(g) → (*Si)₃SiF + SF₃(g)", "notation": "A star marks an atom that is bound to the rest of the solid, a dot a dangling bond, and (g) one molecule or atom in the gas.", "surface": "Si(111), with one F on each top Si atom. On the reacting Si atom, F was taken off, which leaves a dangling bond.", "molecules": ["SF₄, sulfur tetrafluoride"], "series": [{"series": "A dangling bond takes a halogen from a molecule (the surface: Si(111), with one F on each top Si atom; the site: 1; the atom's end groups: none; the atom's bonds to the solid: 3)", "what_changes": "the etchant", "here": "SF₄"}, {"series": "A dangling bond takes a halogen from a molecule (the etchant: SF₄; the atom's end groups: none; the atom's bonds to the solid: 3)", "what_changes": "the surface and its site", "here": "Si(111), with one F on each top Si atom; site 1; (*Si)₃Si"}], "method": {"slab": "The slab was cut from the bulk crystal, with 3 bilayers and an H-capped back. The lowest bilayer and its H are held. For this record DFT relaxed all but the 27 held atoms of the slab's 71 (Si₅₄H₉F₈), in a periodic cell of 11.53 by 11.53 Å at 120° (1.15 nm²) that is 27.5 Å high.", "dft": "Plane-wave PAW DFT, with a cutoff of 570 eV (around which the plane waves fade out), a 2×2 mesh of k-points shifted from Γ by 0.5 and 0.5 of a step, Gaussian smearing of 0.01 eV and a dipole correction. Each gas is one molecule in a box, at the same cutoff. Structures were converged on r²SCAN+rVV10's own forces, to 0.03 eV/Å unless a doubt says otherwise, by our optimiser, in which a learned potential only chooses the next point. Each energy is then a single point with a search for lower electronic states, magnetic ones included. The values in HSE06-D3(BJ), rev-vdW-DF2 and RPBE are such single points on r²SCAN+rVV10's structures, and not those methods' own minima or saddles. RPBE has no dispersion term, so can put a state that dispersion binds, as it does a large adsorbed molecule, far too high.", "search": "Paths were searched with the potential PET-MAD (PET-MAD-S 1.6, learned from r²SCAN without spin), with D3(BJ) added. From 2 choices of reacting atoms it relaxed 143 poses with the bonds half made, tried to climb from 19 of them to saddles, and drove the bonds from 10 other starts, and found 8 paths, repeats included. 6 of the lowest paths were then tried in DFT. The record gives one that runs downhill from the gas if there is one, and otherwise the lowest, preferring those without side reactions. Each saddle has a negative curvature in DFT, and was followed down on both sides. A lower path, or another reaction altogether, may exist. Any barrier between the gas and the path's start wasn't searched for in DFT. Beside those counts, a second search from 40 new starts, with another learned potential, offered DFT two further paths. The path that is given came from it. The lowest product was also sought by a second search, from new starts.", "clusters": "A value “on a cluster” is the slab's in HSE06-D3(BJ), plus the named method's less HSE06-D3(BJ)'s on H9F4SSi4, which is cut from each structure around the reacting atoms, with H on its 9 cut bonds. A gas is its own cluster. Those runs are the DFT code's, all-electron and scalar-relativistic, with the functionals in x2c-TZVPPall with added diffuse functions, and with no counterpoise correction. CCSD(T) is on restricted Hartree–Fock orbitals, with a frozen core and frozen natural orbitals, in x2c-TZVPPall, and MP2 adds the step to x2c-QZVPPall with diffuse functions, without extrapolating. Whatever the cluster leaves out, such as most of a molecule's binding by dispersion, stays the hybrid's. As a test of the cut, the change from r²SCAN+rVV10 to HSE06-D3(BJ) in the barrier differs by 0.03 eV between cluster and slab, or 19% of that value.", "zero_point_terms": "They are harmonic, from the vibrations of 9 atoms at and around the reacting bonds, with all the others held.", "warnings": "The optimiser's points go through the program's interface for dynamics, which can warn of a trajectory's energy whenever the search jumps to an unrelated structure. A real change of electronic state at a given structure shows against its single point, and is then listed as a doubt."}, "known_errors": ["For five abstractions of H from silanes and germane by H or Br atoms in the gas, whose measured activation energies are 0.03 to 0.22 eV, r²SCAN+rVV10 and HSE06-D3(BJ) gave no barrier, and CCSD(T) on r²SCAN+rVV10's paths was 67% too low, so all missed our mark.", "In a random 44 steps with a whole barrier, a harder search from another seed moved that by a mean 0.04 eV (3%), and lowered no highest saddle by over 0.05 eV, but in two it found only a barrier 0.3 or 0.5 eV (5 or 48%) higher. Of eight with a partial or stray path, it lowered one by 1.05 eV (75% of those barriers' mean). Of 11 with no barrier, it gave a saddle in one. ", "Energies are electronic ones, extrapolated to no smearing, with no zero-point, thermal or entropy terms and no spin–orbit coupling. They hold for this slab and coverage, and the slab's size wasn't varied for this case."], "doubts": ["Semilocal DFT spreads an unpaired electron too widely, which usually lowers a radical's barriers, and can remove them.", "The full, ordered layer is an idealised ending."], "reacting_bonds": {"mechanism_searched": "The reacting Si atom takes F from the molecule, whose rest leaves as a radical.", "site_and_mechanism": "directly", "bonds_to_form": ["Si46–F75"], "bonds_to_break": ["F75–S72"]}, "outcome": "One saddle was found on the path.", "values": [{"quantity": "barrier", "definition": "The energy of the saddle less that of the path's start.", "eV": {"r²SCAN+rVV10": 0.15, "CCSD(T) on a cluster": 0.4, "HSE06-D3(BJ)": 0.26, "rev-vdW-DF2": 0.04, "RPBE": 0.11, "ωB97M-V on a cluster": 0.32}, "agreement": "The slab's 3 methods with dispersion span 0.22 eV, or 147% of r²SCAN+rVV10's value.", "zero_point_term_to_add_eV": {"r²SCAN+rVV10": -0.03}}, {"quantity": "saddle's energy from the gas", "definition": "The energy of the saddle less that of the reactants apart. It's negative where the saddle lies below the gas's level.", "eV": {"r²SCAN+rVV10": -0.21, "CCSD(T) on a cluster": 0.12, "HSE06-D3(BJ)": -0.04, "rev-vdW-DF2": -0.26, "RPBE": 0.29, "ωB97M-V on a cluster": 0.02}, "agreement": "The slab's 3 methods with dispersion agree on the sign, and span 0.22 eV, or 105% of r²SCAN+rVV10's value. RPBE, without dispersion, has the opposite sign to r²SCAN+rVV10. CCSD(T) on a cluster has the opposite sign to r²SCAN+rVV10.", "zero_point_term_to_add_eV": {"r²SCAN+rVV10": -0.02}}, {"quantity": "reverse barrier", "definition": "The energy of the saddle less that of the path's end.", "eV": {"r²SCAN+rVV10": 1.55, "CCSD(T) on a cluster": 1.86, "HSE06-D3(BJ)": 1.66, "rev-vdW-DF2": 1.53, "RPBE": 1.87, "ωB97M-V on a cluster": 1.78}, "agreement": "The slab's 3 methods with dispersion span 0.13 eV, or 8% of r²SCAN+rVV10's value.", "zero_point_term_to_add_eV": {"r²SCAN+rVV10": 0.02}}, {"quantity": "largest rise", "definition": "Each method's own largest rise from one state to a later one, between the reactants and the products, among the states that it calculated. In r²SCAN+rVV10 it's from the path's end to the products apart.", "eV": {"r²SCAN+rVV10": 0.16, "CCSD(T) on a cluster": 0.4, "HSE06-D3(BJ)": 0.26, "rev-vdW-DF2": 0.13, "RPBE": 0.29, "ωB97M-V on a cluster": 0.32}, "agreement": "The slab's 3 methods with dispersion span 0.13 eV, or 81% of r²SCAN+rVV10's value.", "zero_point_term_to_add_eV": {"r²SCAN+rVV10": -0.01}}, {"quantity": "adsorption energy", "definition": "The energy of the path's start less that of the reactants apart. It's negative where the gas binds, before it reacts. Only places near the reacting sites were searched.", "eV": {"r²SCAN+rVV10": -0.36, "CCSD(T) on a cluster": -0.28, "HSE06-D3(BJ)": -0.3, "rev-vdW-DF2": -0.29, "RPBE": 0.18, "ωB97M-V on a cluster": -0.29}, "agreement": "The slab's 3 methods with dispersion agree on the sign, and span 0.07 eV, or 19% of r²SCAN+rVV10's value. RPBE, without dispersion, has the opposite sign to r²SCAN+rVV10.", "zero_point_term_to_add_eV": {"r²SCAN+rVV10": 0.01}}, {"quantity": "reaction energy", "definition": "The energy of the products apart less that of the reactants apart. It's negative where the step releases energy. The surface after was relaxed from this path's end, and may not be in its lowest form.", "eV": {"r²SCAN+rVV10": -1.6, "CCSD(T) on a cluster": -1.59, "HSE06-D3(BJ)": -1.53, "rev-vdW-DF2": -1.65, "RPBE": -1.66, "ωB97M-V on a cluster": -1.61}, "agreement": "The slab's 3 methods with dispersion agree on the sign, and span 0.12 eV, or 7% of r²SCAN+rVV10's value. RPBE, without dispersion, has the same sign as r²SCAN+rVV10.", "zero_point_term_to_add_eV": {"r²SCAN+rVV10": -0.04}}, {"quantity": "reaction energy before anything leaves", "definition": "The energy of the path's end less that of the reactants apart.", "eV": {"r²SCAN+rVV10": -1.77, "CCSD(T) on a cluster": -1.74, "HSE06-D3(BJ)": -1.7, "rev-vdW-DF2": -1.79, "RPBE": -1.57, "ωB97M-V on a cluster": -1.76}, "agreement": "The slab's 3 methods with dispersion agree on the sign, and span 0.09 eV, or 5% of r²SCAN+rVV10's value. RPBE, without dispersion, has the same sign as r²SCAN+rVV10.", "zero_point_term_to_add_eV": {"r²SCAN+rVV10": -0.03}}, {"quantity": "desorption energy of what leaves", "definition": "The energy of the products apart less that of the path's end. It includes the surface's relaxation afterwards, and no barrier to it was searched for.", "eV": {"r²SCAN+rVV10": 0.16, "CCSD(T) on a cluster": 0.15, "HSE06-D3(BJ)": 0.16, "rev-vdW-DF2": 0.13, "RPBE": -0.09, "ωB97M-V on a cluster": 0.15}, "agreement": "The slab's 3 methods with dispersion agree on the sign, and span 0.03 eV, or 19% of r²SCAN+rVV10's value. RPBE, without dispersion, has the opposite sign to r²SCAN+rVV10.", "zero_point_term_to_add_eV": {"r²SCAN+rVV10": -0.01}}], "rate_constants": {"about": "log₁₀ of rates in s⁻¹ over one saddle at one site, by harmonic transition-state theory. Each takes its method's energies, and r²SCAN+rVV10's quantum vibrations of the atoms that the zero-point terms cover, with those under 50 cm⁻¹ raised to that. The spread is that of the methods with dispersion. It isn't the whole error, since tunnelling, other paths, anharmonic motion and the other atoms' entropy are left out. None is given where a barrier is too low for the theory, or from a molecule that the method binds by under 3kT. They haven't been checked against measurements, and aren't rates of growth or etching.", "tables": [{"of": "From the gas over the saddle. It's for a free site and an ideal gas at 1 Torr, and holds while adsorbed molecules mostly desorb again. None is given where they would mostly fill the site.", "rates": [{"celsius": 25, "log10_per_second": {"r²SCAN+rVV10": 4.7, "CCSD(T) on a cluster": -1.0, "HSE06-D3(BJ)": 1.7, "rev-vdW-DF2": null, "RPBE": -3.8, "ωB97M-V on a cluster": 0.7}}, {"celsius": 250, "log10_per_second": {"r²SCAN+rVV10": 3.6, "CCSD(T) on a cluster": 0.3, "HSE06-D3(BJ)": 1.8, "rev-vdW-DF2": 4.0, "RPBE": -1.3, "ωB97M-V on a cluster": 1.3}, "spread_in_decades": 3.7}, {"celsius": 600, "log10_per_second": {"r²SCAN+rVV10": 3.1, "CCSD(T) on a cluster": 1.2, "HSE06-D3(BJ)": 2.1, "rev-vdW-DF2": 3.4, "RPBE": 0.2, "ωB97M-V on a cluster": 1.8}, "spread_in_decades": 2.2}]}, {"of": "From the path's start over the saddle. The molecule can desorb instead, so this doesn't rank gases by how readily they react.", "rates": [{"celsius": 25, "log10_per_second": {"r²SCAN+rVV10": 10.5, "CCSD(T) on a cluster": 6.2, "HSE06-D3(BJ)": 8.6, "rev-vdW-DF2": null, "RPBE": null, "ωB97M-V on a cluster": 7.6}}, {"celsius": 250, "log10_per_second": {"r²SCAN+rVV10": 11.5, "CCSD(T) on a cluster": 9.0, "HSE06-D3(BJ)": 10.4, "rev-vdW-DF2": null, "RPBE": null, "ωB97M-V on a cluster": 9.9}}, {"celsius": 600, "log10_per_second": {"r²SCAN+rVV10": 12.0, "CCSD(T) on a cluster": 10.6, "HSE06-D3(BJ)": 11.4, "rev-vdW-DF2": null, "RPBE": null, "ωB97M-V on a cluster": 11.1}}]}, {"of": "Backwards from the path's end over the saddle. The molecule can desorb instead, so this doesn't rank gases by how readily they react.", "rates": [{"celsius": 25, "log10_per_second": {"r²SCAN+rVV10": -15.0, "CCSD(T) on a cluster": -20.2, "HSE06-D3(BJ)": -16.8, "rev-vdW-DF2": -14.6, "RPBE": null, "ωB97M-V on a cluster": -18.9}, "spread_in_decades": 5.6}, {"celsius": 250, "log10_per_second": {"r²SCAN+rVV10": -3.7, "CCSD(T) on a cluster": -6.6, "HSE06-D3(BJ)": -4.7, "rev-vdW-DF2": null, "RPBE": null, "ωB97M-V on a cluster": -5.9}}]}]}, "notes": ["A separate search over sites and conformers found no product of this equation alone that lies more than 0.05 eV below this path's.", "In the potential, 3 of the 8 paths that were found reached the product with no saddle."], "states": {"about": "All of these are r²SCAN+rVV10's, unless a key names another method. An atom's number is its place in the cell, and a bonded neighbour is any atom within about 1.3 times the sum of the covalent radii, which at a saddle can be a mere contact. Energies count from the surface before the step, with any arriving gas far away. An imaginary wavenumber is from DFT's curvature along a direction that the optimiser's model gave, so its size is a lower limit. Bader's charges are left out where their basins were doubtful, and on a slab with covalent bonds between like atoms, where their signs can mislead. Löwdin's are on another scale, and are too positive by the electrons that their orbitals miss, as their mean shows. Atoms' moments are Hirshfeld's. A slab's gap and edges are those of the whole thin slab at its k-points, surface states and underside included, so they aren't the material's own. Those points omit Γ, so they can overstate even the slab's gap, and serve only to compare states. Where a molecule has no bound empty level, its LUMO is a state of its box. The dipole is the whole cell's, and is positive where its positive end is on top.", "in_order": [{"state": "the surface before the step", "is": "a minimum", "bonded_neighbours_Å": {"Si46": "Si45 2.32, Si43 2.32, Si37 2.33"}, "loewdin_charges_e": {"Si46": 0.08, "mean of all atoms": 0.05}, "moments_muB": {"cell": 1.0, "Si46": 0.6}, "gap_eV": {"r²SCAN+rVV10": 1.18, "HSE06-D3(BJ)": 1.57}, "band_edges_from_the_vacuum_eV": {"r²SCAN+rVV10": {"highest_filled": -6.63, "lowest_empty": -5.45}, "HSE06-D3(BJ)": {"highest_filled": -6.97, "lowest_empty": -5.4}}, "dipole_e_Å": -1.08}, {"state": "the arriving gas", "is": "a molecule of SF₄", "lengths_Å": {"F75–S72": 1.66}, "bonded_neighbours_Å": {"S72": "F73 1.56, F74 1.56, F76 1.66, F75 1.66", "F75": "S72 1.66"}, "loewdin_charges_e": {"S72": 1.92, "F75": -0.43, "mean of all atoms": 0.08}, "homo_lumo_gap_eV": {"r²SCAN+rVV10": 5.69, "HSE06-D3(BJ)": 7.04}}, {"state": "the path's start", "is": "a minimum", "energy_eV": -0.36, "lengths_Å": {"Si46–F75": 2.8, "F75–S72": 1.74}, "bonded_neighbours_Å": {"Si46": "Si43 2.32, Si37 2.32, Si45 2.32", "S72": "F74 1.55, F73 1.55, F76 1.64, F75 1.74", "F75": "S72 1.74"}, "loewdin_charges_e": {"Si46": 0.12, "S72": 1.93, "F75": -0.48, "mean of all atoms": 0.05}, "moments_muB": {"cell": 1.0, "Si46": 0.58}, "gap_eV": {"r²SCAN+rVV10": 1.14, "HSE06-D3(BJ)": 1.48}, "dipole_e_Å": -0.92}, {"state": "the saddle", "is": "a saddle", "energy_eV": -0.21, "lengths_Å": {"Si46–F75": 2.08, "F75–S72": 1.96}, "angles_deg": {"S72–F75–Si46": 165}, "imaginary_wavenumber_per_cm": 222, "bonded_neighbours_Å": {"Si46": "F75 2.08, Si45 2.33, Si37 2.33, Si43 2.35", "S72": "F73 1.54, F74 1.54, F76 1.60, F75 1.96", "F75": "S72 1.96, Si46 2.08"}, "loewdin_charges_e": {"Si46": 0.26, "S72": 1.92, "F75": -0.5, "mean of all atoms": 0.05}, "moments_muB": {"cell": 1.0, "Si46": 0.44}, "gap_eV": {"r²SCAN+rVV10": 0.58, "HSE06-D3(BJ)": 0.85}, "dipole_e_Å": -0.51}, {"state": "the path's end", "is": "a minimum", "energy_eV": -1.77, "lengths_Å": {"Si46–F75": 1.61, "F75–S72": 2.96}, "bonded_neighbours_Å": {"Si46": "F75 1.61, Si43 2.34, Si45 2.34, Si37 2.34", "S72": "F76 1.58, F73 1.67, F74 1.67", "F75": "Si46 1.61"}, "loewdin_charges_e": {"Si46": 0.72, "S72": 1.43, "F75": -0.46, "mean of all atoms": 0.05}, "moments_muB": {"cell": 1.0, "S72": 0.64, "F73": 0.13, "F74": 0.13}, "gap_eV": {"r²SCAN+rVV10": 1.29, "HSE06-D3(BJ)": 1.73}, "dipole_e_Å": -1.34}, {"state": "the surface after the step", "is": "a minimum", "lengths_Å": {"Si46–F75": 1.6}, "bonded_neighbours_Å": {"Si46": "F75 1.60, Si37 2.34, Si45 2.34, Si43 2.35", "F75": "Si46 1.60"}, "loewdin_charges_e": {"Si46": 0.73, "F75": -0.46, "mean of all atoms": 0.05}, "gap_eV": {"r²SCAN+rVV10": 1.29, "HSE06-D3(BJ)": 1.73}, "band_edges_from_the_vacuum_eV": {"r²SCAN+rVV10": {"highest_filled": -6.8, "lowest_empty": -5.51}, "HSE06-D3(BJ)": {"highest_filled": -7.18, "lowest_empty": -5.45}}, "dipole_e_Å": -1.21}, {"state": "the leaving gas", "is": "a molecule of SF₃", "bonded_neighbours_Å": {"S72": "F73 1.58, F74 1.67, F76 1.67"}, "loewdin_charges_e": {"S72": 1.43, "mean of all atoms": 0.08}, "moments_muB": {"molecule": 1.0, "S72": 0.65, "F74": 0.13, "F76": 0.13}, "homo_lumo_gap_eV": {"r²SCAN+rVV10": 2.05, "HSE06-D3(BJ)": 3.27}}]}, "structures": {"about": "Positions in Å of the reacting groups and the atoms that hold them, with the vacuum along +z. The minima and saddles are r²SCAN+rVV10's. The slab is periodic in its plane, so two bonded atoms may be printed a cell apart.", "the path's start": "Si37 5.76 5.54 13.80; Si43 1.92 5.55 13.76; Si45 3.85 2.23 13.80; Si46 3.83 4.45 14.49; S72 6.25 3.05 18.06; F73 4.92 2.43 18.57; F74 6.12 4.51 18.57; F75 5.35 3.57 16.67; F76 6.95 2.65 19.49", "the saddle": "Si37 5.75 5.54 13.77; Si43 1.98 5.51 13.79; Si45 3.84 2.24 13.77; Si46 3.88 4.41 14.61; S72 5.98 3.21 17.80; F73 4.70 2.58 18.40; F74 5.88 4.63 18.39; F75 4.78 3.90 16.41; F76 6.85 2.71 19.05", "the path's end": "Si37 5.77 5.55 13.77; Si43 1.92 5.55 13.76; Si45 3.84 2.22 13.77; Si46 3.84 4.44 14.51; S72 5.43 3.53 18.44; F73 4.44 2.19 18.61; F74 6.12 5.05 18.60; F75 3.82 4.45 16.12; F76 6.18 3.09 19.75"}, "run_times": ["r²SCAN+rVV10 relaxation, with the learned potential PET-MAD choosing the steps, 9 runs (71 to 76 atoms): 44 to 395 s each on 16 vCPUs (AMD EPYC, Intel Xeon).", "r²SCAN+rVV10 single point, with a search for lower electronic states, 12 runs (71 to 76 atoms): 81 to 235 s each on 16 vCPUs (AMD EPYC, Intel Xeon).", "search for the step's paths with the learned potential PET-MAD and D3(BJ) (76 atoms): 1,714 s on 16 vCPUs (Intel Xeon).", "starts for a second search with the learned potential PET-MAD and D3(BJ) (76 atoms): 227 s on 8 vCPUs (AMD EPYC).", "searches for saddles and their ends with a learned potential, and not DFT (76 atoms): 10 s on one shared H100.", "single points on a second search's paths with the learned potential PET-MAD and D3(BJ) (76 atoms): 86 s on 4 vCPUs (AMD EPYC).", "r²SCAN+rVV10 relaxation of a molecule in the DFT code, with the learned potential PET-MAD choosing the steps, 3 runs (4 to 5 atoms): 26 to 417 s each on 8 vCPUs (AMD EPYC, Intel Xeon).", "r²SCAN+rVV10 single point of a molecule in the DFT code, with a search for lower electronic states, 3 runs (4 to 5 atoms): 24 to 75 s each on 8 vCPUs (AMD EPYC, Intel Xeon).", "r²SCAN+rVV10 search for saddles and their ends in the DFT code, with the learned potential PET-MAD choosing the steps (76 atoms): 4,691 s on 16 vCPUs (Intel Xeon).", "search for the lowest product with the learned potential PET-MAD and D3(BJ) (76 atoms): 131 s on 16 vCPUs (AMD EPYC).", "first guesses at the step's saddles with the learned potential PET-MAD and D3(BJ) (76 atoms): 239 s on 16 vCPUs (AMD EPYC).", "relaxations with a learned potential, and not DFT (72 atoms): 12 s on one shared H100.", "checks of the proposed structures with the learned potential PET-MAD and D3(BJ) (76 atoms): 49 s on 8 vCPUs (AMD EPYC).", "rev-vdW-DF2 single point of a molecule in the DFT code, with a search for lower electronic states, 2 runs (4 to 5 atoms): 17 to 34 s each on 8 vCPUs (AMD EPYC, AMD EPYC 9755).", "RPBE single point of a molecule in the DFT code, with a search for lower electronic states, 2 runs (4 to 5 atoms): 8 to 47 s each on 8 vCPUs (AMD EPYC, Intel Xeon).", "HSE06-D3(BJ) single point of a molecule in the DFT code, with a search for lower electronic states, 2 runs (4 to 5 atoms): 17 to 63 s each on 8 vCPUs (AMD EPYC, Intel Xeon).", "rev-vdW-DF2 single point, with a search for lower electronic states (71 atoms): 54 s on 16 vCPUs (AMD EPYC).", "RPBE single point, with a search for lower electronic states (71 atoms): 51 s on 16 vCPUs (AMD EPYC).", "HSE06-D3(BJ) single point, with a search for lower electronic states (71 atoms): 17 s on one H200.", "rev-vdW-DF2 single points on 4 structures in the DFT code, with a search for lower electronic states (76 atoms): 384 s on 16 vCPUs (Intel Xeon).", "RPBE single points on 4 structures in the DFT code, with a search for lower electronic states (76 atoms): 247 s on 16 vCPUs (AMD EPYC).", "HSE06-D3(BJ) single points on 4 structures in the DFT code, with a search for lower electronic states (76 atoms): 1,064 s on 16 vCPUs (AMD EPYC 9R45).", "r²SCAN+rVV10 force constants by finite differences in the DFT code, 5 runs (71 to 76 atoms): 230 to 2,995 s each on 16 vCPUs (AMD EPYC, AMD EPYC 9755, Intel Xeon).", "r²SCAN+rVV10 force constants by finite differences in the DFT code, 2 runs (4 to 5 atoms): 89 to 413 s each on 8 vCPUs (AMD EPYC, Intel Xeon).", "single points of a molecule or a capped cluster in HSE06-D3(BJ), ωB97M-V, r²SCAN+rVV10, in a triple-zeta basis, in the DFT code, 7 runs (4 to 18 atoms): 4 to 115 s each on 8 vCPUs (AMD EPYC, Intel Xeon).", "CCSD(T) of a molecule or a capped cluster in a triple-zeta basis, with MP2 in a quadruple-zeta one, in the DFT code, 4 runs (4 to 14 atoms): 11 to 151 s each on 8 vCPUs (AMD EPYC, Intel Xeon).", "CCSD(T) of a molecule or a capped cluster in a triple-zeta basis, with MP2 in a quadruple-zeta one, in the DFT code, 3 runs (18 atoms): 327 to 712 s each on 16 vCPUs (AMD EPYC, Intel Xeon)."]}